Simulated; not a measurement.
{"formula": "CePtGe", "space_group": "Pmmn", "property": "pair of antisites", "of": {"defect": "Ge and Pt on each other's sites", "charge": 0}, "method": {"name": "r²SCAN supercell, relaxed in a fixed cell", "program": "dft", "known_error": "It wasn't checked against measurement; in our tests larger cells changed it by up to 0.52 eV, and may change it by more where the two atoms aren't neighbours or leave their sites."}, "notes": ["Two nearby atoms of unlike elements, from among Ce, Ge and Pt, were exchanged in a ferrimagnetic supercell of 96 atoms that repeats every 11.7 Å, and all atoms were relaxed in the fixed cell.", "An element's sites are numbered in the order in which the structure lists them.", "The values leave out spin–orbit coupling.", "The remaining notes are on the crystal's structure and ground state.", "r²SCAN leaves the 4f electron of trivalent Ce at the Fermi level, which can make an insulator a metal. A partly filled 4f shell has several states in r²SCAN, and a calculation can end in one that is up to 0.1 eV per atom above the lowest.", "r²SCAN can give a metal moments that are too large, or that the real one lacks, and can choose the wrong order."], "caution": "Some of these results are doubtful; see the notes after them.", "values": {"energy_to_exchange_two_nearby_atoms_eV": 1.27}, "structure": {"origin_choice": 2, "cell": {"a": 4.465, "b": 14.747, "c": 7.606}, "sites": [["Ce", "2a", 0.25, 0.25, 0.2031], ["Ce", "2b", 0.25, 0.75, 0.2124], ["Ce", "4e", 0.25, 0.0034, 0.2841], ["Pt", "4e", 0.25, 0.1378, 0.5755], ["Pt", "4e", 0.25, 0.6041, 0.9183], ["Ge", "4e", 0.25, 0.1036, 0.9095], ["Ge", "4e", 0.25, 0.6555, 0.5888]], "relaxed_in": "r²SCAN", "starting_structure": "a calculated one from the Materials Project"}, "ground_state": {"method": "r²SCAN", "program": "dft", "energy_above_hull_meV_per_atom": 0, "magnetic_order": "ferrimagnetic", "kind_of_order_is_decided_in_this_method": false}, "notes_on_the_results": {"notes": ["Those differ slightly, which adds to the error of any difference between the runs, and can by itself fail a check.", "The cheapest pair that stays exchanged is Ge1–Pt2 (2.59 Å), whose exchange takes 1.27 eV.", "The mean distance to the atoms that were nearest to each site goes from 2.59 to 2.69 Å with Pt on Ge1's site (2 Pt and 1 Ge, which end at 2.48 to 2.80 Å) and from 2.60 to 2.58 Å with Ge on Pt2's site (1 Pt and 2 Ge, which end at 2.48 to 2.65 Å).", "It changes the crystal's net moment by +0.82 μB.", "The swap is set against the supercell relaxed without it, which lies 0.03 eV under the undistorted crystal. A learned potential (PET-OMat) gave DFT its first guesses, and found no other low minimum by pushing the atoms around this pair, leaving aside any in which it goes back. Also relaxed: another Ge1–Pt2 (2.59 Å), 0.02 eV higher; a third Ge1–Pt2 (2.59 Å), 0.04 eV higher; a fourth Ge1–Pt2 (2.59 Å), 0.06 eV higher; Ge1–Pt1 (2.60 Å), 0.14 eV higher; Ge1–Pt1 (2.58 Å), 0.14 eV higher; Ge1–Pt1 (2.59 Å), 0.15 eV higher; Ge2–Pt1 (2.57 Å), 0.16 eV higher; another Ge1–Pt1 (2.59 Å), 0.16 eV higher; another Ge2–Pt1 (2.57 Å), 0.17 eV higher; Ge2–Pt2 (2.62 Å), 0.22 eV higher; another Ge2–Pt2 (2.62 Å), 0.23 eV higher; a third Ge2–Pt1 (2.57 Å), 0.24 eV higher; and 112 more. Part of that comparison is only on the relaxation's coarser k-points. Ce2–Pt1 (3.20 Å), Ce2–Pt1 (3.23 Å), another Ce2–Pt1 (3.20 Å), Ce2–Pt1 (3.22 Å), Ce3–Pt2 (3.09 Å), Ce3–Pt2 (3.11 Å), Ce3–Pt2 (3.07 Å) and another Ce3–Pt2 (3.09 Å) don't count, since on relaxing one of the two atoms goes back to its own site. Further pairs were relaxed only with that potential, which puts Ce3–Ge1 (3.13 Å), Ce3–Ge1 (3.10 Å), Ce3–Ge1 (3.11 Å) and 117 more higher, though it can misrank them.", "The remaining notes are on the crystal's structure and ground state.", "The magnetic order is undecided, since the lowest states are too close to rank with confidence.", "In its magnetic order, a distortion shifts atoms by up to 0.06 Å, which is averaged out in the structure that is given."]}, "run_times": {"this_property": ["The learned potential PET-OMat, relaxations of a supercell with an antisite pair, 2 runs (96 atoms): 3.0 min (24 defect positions) and 4.3 min (211 defect positions) on 16 vCPUs.", "r²SCAN relaxation in a fixed cell, 166 runs (96 atoms, 8 k-points, spin-polarised): from 3.7 min (5 steps) to 72 min (23 steps) on 16 vCPUs, summing to 45 h.", "r²SCAN single point, 306 runs (spin-polarised): from 34 s (24 atoms, 32 k-points) to 19 min (96 atoms, 8 k-points) on 16 vCPUs, summing to 35 h.", "r²SCAN single point, 10 runs (96 atoms, 72 k-points, spin-polarised): 18 to 48 min each on 32 vCPUs, summing to 5.4 h.", "r²SCAN relaxation in a fixed cell, with its SCF unconverged, 2 runs (96 atoms, 8 k-points, spin-polarised): 1.9 to 2.9 h each on 16 vCPUs (AMD EPYC).", "r²SCAN relaxation in a fixed cell, out of memory, 2 runs (96 atoms, 8 k-points, spin-polarised): 3 to 5 s each on 32 vCPUs (Intel Xeon).", "r²SCAN relaxation in a fixed cell, 2 runs (96 atoms, 8 k-points, spin-polarised, 7 steps): 12 to 13 h each on 16 vCPUs (Intel Xeon).", "Together these used 1934 vCPU-hours.", "Its runs, timed or not, include those on the perfect crystal."]}}